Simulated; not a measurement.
{"formula": "Ca2MgWO6", "space_group": "I4/m", "property": "elastic stiffness", "method": {"name": "r²SCAN, from the stresses under small strains with the atoms relaxed, at 0 K", "program": "dft", "known_error": "In our tests of r²SCAN on semiconductors and insulators without moments, the bulk modulus was typically 6% from the measured one (167 crystals), and the shear modulus 4%, mostly too high (57)."}, "notes": ["The values leave out spin–orbit coupling.", "The remaining notes are on the crystal's structure and ground state.", "In a wide-gap oxide of Ti, V, Nb, Ta, Mo or W, the gap in r²SCAN is typically 0 to 15% below the measured edge of absorption, by our tests."], "caution": "Some of these results are doubtful; see the notes after them.", "structure": {"cell": {"a": 5.43, "c": 7.849}, "sites": [["Ca", "4d", 0, 0.5, 0.25], ["Mg", "2a", 0, 0, 0], ["W", "2b", 0, 0, 0.5], ["O", "4e", 0, 0, 0.2565], ["O", "8h", 0.1948, 0.3238, 0]], "relaxed_in": "r²SCAN", "starting_structure": "a calculated one from the Open Quantum Materials Database"}, "values": {"bulk_modulus_GPa": null, "shear_modulus_GPa": null, "young_modulus_GPa": null, "poisson_ratio": null, "elastically_stable": null, "elastic_constants_GPa": null, "density_g_per_cm3": 5.51}, "ground_state": {"method": "r²SCAN", "program": "dft", "energy_above_hull_meV_per_atom": 33, "magnetic_order": "none"}, "notes_on_the_results": {"notes": ["A strain of about 1% moves atoms by up to 0.40 Å, and that cell ends about 11 meV per atom below the relaxed crystal. So the crystal is unstable, or only a small barrier keeps it from a lower structure, and there are no reliable elastic constants. Atoms of the site O1, counting that element's sites in the structure's order, move furthest, one of them roughly along [110], under the strain ε₃ = −1%, ε₄ = −1.5%, ε₆ = −1.5% (x along a and y in the plane of a and b).", "A linear fit to the stresses all the same gives, in GPa, C₁₁ = 243, C₁₂ = 78.4, C₁₃ = 100, C₃₃ = 230, C₄₄ = 81.6, C₆₆ = 80.9, C₁₆ = −7.2 (atoms relaxed under strains of about 1%, x along a and y in the plane of a and b). Hill's mean of those gives a bulk modulus of 141 GPa and a shear modulus of 77.4 GPa. These numbers may be far off, and don't count as results.", "That fit includes the lower structure's stress, so its numbers aren't this crystal's.", "The remaining notes are on the crystal's structure and ground state.", "The crystal lies 33 meV per atom above another structure of this formula, a measured one (COD 2013468) in space group P2_1/c."]}, "run_times": {"this_property": ["r²SCAN relaxation in a fixed cell for the elastic constants, 4 runs (10 atoms, 6×6×6 k-mesh): from 9 s (4 steps) to 23 s (7 steps) on 16 vCPUs (Intel Xeon), summing to 65 s."]}}